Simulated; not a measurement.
{"formula": "Sc6Mg5Ge", "space_group": "Cmmm", "property": "relaxed structure and formation energy", "method": {"name": "r²SCAN", "program": "dft", "known_error": "On alloys and other crystals with few anions or none in our tests, it missed measured formation enthalpies by 0.05 eV per atom and volumes by 1.5% on average. Its competing phases and elements may have used any of our builds. Put on one zero, their energies agreed within 0.13 meV per atom in nine of ten, but about one magnetic run in fifty ended in another state."}, "notes": ["A learned potential took the relaxation's first steps, and DFT finished it. No distortion of lower symmetry was looked for, except any that an order of spins or orbitals brings, so the crystal may be unstable against one.", "The hull is built from a list of measured and predicted phases of these elements, in the same method. Most of those were relaxed by a learned potential and then loosely by DFT, which in a few left the potential's cell as it was.", "In our tests the cohesive energies of 22 transition metals missed by 0.4 eV per atom on average, and a compound carries its elements' errors in proportion.", "The states at the Fermi level are averaged over about 0.1 eV.", "A label such as Sc1 counts that element's sites, in the structure's order.", "The formation energy is relative to hcp Sc (ferromagnetic in r²SCAN, unlike the real metal; the moments lower that metal by about 40 meV per Sc atom), hcp Mg and diamond Ge.", "Our list of phases has no other structure of this formula, so none was compared."], "caution": "Some of these results are doubtful; see the notes after them.", "values": {"formation_energy_eV_per_atom": -0.171, "energy_above_hull_meV_per_atom": 62, "cohesive_energy_eV_per_atom": 3.22, "band_gap_eV": 0.0, "states_at_fermi_level_per_eV_per_atom": 0.79, "unenhanced_sommerfeld_coefficient_mJ_per_K2_per_mol_of_atoms": 1.86, "density_g_per_cm3": 2.9, "volume_Å3_per_atom": 22.13, "magnetic_order": "antiferromagnetic", "kind_of_order_is_decided_in_this_method": false, "net_moment_μB_per_formula_unit": 0.0, "dimensions_of_bonding": 3, "is_polar": false, "nearest_neighbours_Å": {"Sc–Ge": 2.92, "Sc–Mg": 2.99}, "neighbours": {"Sc1": "2 Ge at 3.01 Å, 6 Mg (2 at 3.11, 2 at 3.14 and 2 at 3.15 Å) and 6 Sc (1 at 3.30, 4 at 3.47 and 1 at 3.68 Å)", "Sc2": "1 Ge at 2.92 Å, 7 Mg at 2.99 to 3.18 Å and 4 Sc (1 at 3.38, 2 at 3.47 and 1 at 3.60 Å)", "Mg1": "8 Sc (4 at 2.99 and 4 at 3.11 Å), 2 Ge at 3.49 Å and 4 Mg at 3.59 Å", "Mg2": "8 Sc (4 at 3.10, 2 at 3.15 and 2 at 3.18 Å) and 6 Mg (2 at 3.49, 2 at 3.50 and 2 at 3.59 Å)", "Mg3": "8 Sc (2 at 3.02, 4 at 3.04 and 2 at 3.14 Å) and 4 Mg (2 at 3.35 and 2 at 3.49 Å)", "Ge": "8 Sc (4 at 2.92 and 4 at 3.01 Å) and 2 Mg at 3.49 Å [4 more Mg at 3.67 Å]"}, "lowest_mixture_of_other_formulas": [{"formula": "ScMg", "space_group": "Pm-3m", "share_of_atoms": 0.667, "formation_energy_eV_per_atom": -0.039, "structure_is_from": "the Materials Project"}, {"formula": "Sc5Ge3", "space_group": "P6_3/mcm", "share_of_atoms": 0.222, "formation_energy_eV_per_atom": -0.919, "structure_is_from": "the Materials Project"}, {"formula": "ScMg3", "space_group": "P6_3/mmc", "share_of_atoms": 0.111, "formation_energy_eV_per_atom": -0.033, "structure_is_from": "the Materials Project"}], "energy_above_that_mixture_meV_per_atom": 62}, "structure": {"cell": {"a": 5.027, "b": 15.135, "c": 6.979}, "sites": [["Sc", "4k", 0, 0, 0.2635], ["Sc", "8n", 0, 0.3422, 0.258], ["Mg", "2b", 0.5, 0, 0], ["Mg", "4i", 0, 0.1693, 0], ["Mg", "4j", 0, 0.1767, 0.5], ["Ge", "2c", 0.5, 0, 0.5]], "relaxed_in": "r²SCAN", "before_relaxation": {"source": "a guess, made by putting other elements into a known structure and scaling its cell", "space_group": "Cmmm", "cell": {"a": 5.021, "b": 15.097, "c": 7.038}, "sites": [["Sc", "4k", 0, 0, 0.25], ["Sc", "8n", 0, 0.3333, 0.2481], ["Mg", "2b", 0.5, 0, 0], ["Mg", "4i", 0, 0.1659, 0], ["Mg", "4j", 0, 0.1715, 0.5], ["Ge", "2c", 0.5, 0, 0.5]]}}, "notes_on_the_results": {"notes": ["The magnetic order is undecided, since the lowest states are too close to rank with confidence. Only some starts reach its moments, and DFT often gives such a metal moments that the real one lacks, so this one's may not be real.", "In its magnetic order, a distortion strains the crystal by up to 0.6%, which is averaged out in the structure that is given."]}, "run_times": {"relaxation_and_ground_state": ["The learned potential PET-MAD, first guess at the structure, which DFT may not use (12 atoms): 10 s on 4 vCPUs (AMD EPYC).", "r²SCAN single point, 12 runs (12 atoms): from 9 s (144 k-points, light settings) to 60 s (144 k-points, spin-polarised, light settings) on 4 vCPUs (AMD EPYC), summing to 5.6 min.", "r²SCAN single point, 9 runs: from 10 s (12 atoms, 384 k-points) to 1.7 min (24 atoms, 192 k-points, spin-polarised) on 16 vCPUs (AMD EPYC), summing to 5.8 min.", "r²SCAN relaxation, 2 runs: 7 s (12 atoms, 144 k-points, 4 steps) and 4.2 min (24 atoms, 192 k-points, spin-polarised, 5 steps) on 16 vCPUs (AMD EPYC).", "r²SCAN single point with band energies (24 atoms, 192 k-points, bands at 159 k-points, spin-polarised): 3.1 min on 16 vCPUs (AMD EPYC).", "Together these used 3.9 vCPU-hours."]}}